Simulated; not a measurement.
{"formula": "C12H10CdN2O8", "space_group": "P2/c", "property": "point defect", "of": {"defect": "S on O's site", "site": ["O", "4g", 0.253, 0.0512, 0.2042]}, "method": {"name": "r²SCAN+rVV10 supercell at one k-point, searched from several starting structures in PBEsol, corrected for its size, and set against HSE06's band edges", "program": "VASP 6.6.1, with our DFT code for the band edges and the permittivity, and pydefect 0.10.1 for the correction"}, "notes": ["Charges from +2 to −2 were calculated, in a supercell of 132 atoms whose images lie 11.0 Å apart. There, at one mean-value k-point, away from Γ, VASP relaxed 16 defect structures with PBEsol, and then, with r²SCAN+rVV10, the best at each charge that the defect held. A relaxation stops, often at its first step in the second functional, once it is predicted to gain under 4 meV more in the first or 8 meV in the second, and that gain is counted. One that runs out of steps may have up to 50 meV left. The size correction (after Kumagai and Oba) uses a static permittivity of 4.0 to 4.6 by axis. Of three sites it is on the one that is lowest at a charge of 0, by 1.18 and 1.39 eV in PBEsol. Its other charges were started only there, and on another site its levels may differ. Of the four sites that O has, only three were calculated.", "The remaining notes are on the crystal's structure and ground state.", "The gap in r²SCAN+rVV10 is typically 20 to 30% too narrow, by our tests."], "caution": "Some of these results are doubtful; see the notes after them.", "structure": {"cell": {"a": 8.299, "b": 7.274, "c": 10.585, "beta": 93.49}, "sites": [["N", "4g", 0.3508, 0.131, 0.1302], ["H", "4g", 0.0816, 0.2535, 0.5337], ["H", "4g", 0.1197, 0.1005, 0.6403], ["H", "4g", 0.2014, 0.071, 0.9725], ["H", "4g", 0.3559, 0.3565, 0.5916], ["H", "4g", 0.3853, 0.2082, 0.8222], ["Cd", "2e", 0, 0.5786, 0.25], ["C", "4g", 0.2555, 0.3874, 0.3465], ["C", "4g", 0.3155, 0.1327, 0.0033], ["C", "4g", 0.4042, 0.2921, 0.3996], ["C", "4g", 0.4191, 0.2116, 0.9226], ["C", "4g", 0.4377, 0.2908, 0.5297], ["C", "4g", 0.488, 0.2137, 0.1806], ["O", "4g", 0.0405, 0.1951, 0.6095], ["O", "4g", 0.1315, 0.388, 0.41], ["O", "4g", 0.253, 0.0512, 0.2042], ["O", "4g", 0.2604, 0.4717, 0.2428]], "relaxed_in": "r²SCAN+rVV10", "starting_structure": "a measured one from the Crystallography Open Database"}, "values": {"host_band_gap_eV": 3.53, "stable_charges": [0], "transition_levels": [], "formation_energy_with_fermi_level_at_valence_band_top_eV": {"+1": 0.33, "0": 0.1}, "formation_energy_with_fermi_level_in_mid_gap_eV": 0.1, "growth_for_these_energies": {"chemical_potentials_from_elements_at_0_K_eV": {"S": -0.93, "O": -2.37}, "in_equilibrium_with": ["the phases into which the crystal would decompose, in its place", "elemental C", "solid CdCO₃ from the Materials Project", "solid (NH₄)₄(CO₃)(HCO₃)₂·H₂O from the Materials Project", "solid CdS from the Materials Project", "solid H₂O from the Materials Project", "solid NH₄HCO₃ from the Materials Project"]}}, "ground_state": {"method": "r²SCAN+rVV10", "program": "our DFT code", "energy_above_hull_meV_per_atom": 294, "magnetic_order": "none"}, "notes_on_the_results": {"notes": ["Aligned by the mean electrostatic potential, HSE06's valence-band top lies 0.46 eV below r²SCAN+rVV10's, and its conduction-band bottom 0.39 eV above r²SCAN+rVV10's, whose gap is 2.68 eV with the supercell's settings. Unless it is said below, a deep level stays put while those edges move, so its depth changes by that edge's shift.", "The defect is neutral at every Fermi level, with no level in the gap. No positive state was found to be stable in the gap (though the crossing (+1/0) lies only 0.23 eV inside the valence band).", "At a charge of 0, it has 1 N at 1.71 Å and 1 H at 2.02 Å, where O had 1 N at 1.30 Å and 1 H at 1.68 Å, and lies 0.6 Å off the site.", "By these energies the crystal can't form from H₂, N₂ and O₂ at 1000 K and 1 bar (−0.71 eV for H, −1.03 eV for N and −1.10 eV for O), so, of the growths that its competing phases allow, the one that needs the least of those gases is taken, whether or not it is the best. These energies put the crystal 294 meV per atom above its competing phases of other formulas, so it is taken as level with them, which narrows the chemical potentials' range or fixes them.", "No growth is in equilibrium with so unstable a crystal. Its own atoms' chemical potentials are on average 0.29 eV higher than those that are used, and one element's may be many times that, which would shift the formation energies, but not the levels. The supercell's shape and volume were held, and the strain around this S reaches its images, so the formation energies may be too high or too low.", "At a charge of +1, where it isn't stable, the last carriers may be the band's own, which only so small a cell holds near the defect. An electron that might trap itself beside it wasn't sought. Only the nearest neighbours are listed, so longer bonds may be left out. HSE06 often makes so wide a gap too narrow, by a few tenths of an eV or, in the widest, by over 2 eV, so levels may lie further from one edge or both than is given, and one just inside the true gap may be missed. The edges' error also passes into the formation energies of charged states, and of those with a shallow or localised carrier.", "The remaining notes are on the crystal's structure and ground state.", "Its volume ends 6% smaller than in the measured structure from which it began. The calculation leaves out thermal and zero-point expansion."], "on_the_method": {"known_error": "This sort of defect wasn't checked systematically, but donors' levels deeper than 0.1 eV were 0.4 eV from measured ones on average, and anion vacancies' 0.6 eV; formation energies were 0.5 eV off for Schottky and Frenkel pairs, nearly all in halides, and a like calculation of neutral oxygen vacancies was 0.8 eV off."}}, "run_times": {"this_property": ["Our DFT code, r²SCAN single point, 2 runs (66 atoms): 14 s (18 k-points) and 15 s (75 k-points) on 16 vCPUs (AMD EPYC).", "Our DFT code, r²SCAN single point with band energies, 4 runs (66 atoms): from 11 s (18 k-points, bands at 10 k-points) to 20 s (18 k-points, bands at 46 k-points) on 16 vCPUs, summing to 62 s.", "Our DFT code, HSE06 single point with band energies (66 atoms, 18 k-points, bands at 3 k-points): 5.5 min on 32 vCPUs (Intel Xeon).", "Our DFT code, r²SCAN DFPT Γ-point phonons, permittivity and Born charges with their ground state (66 atoms, 24 k-points, further k-points of its own for the field's response): 4.6 min on 16 vCPUs (Intel Xeon).", "pydefect, finite-size charge corrections, 12 runs: 2 to 3 s each on 4 vCPUs (AMD EPYC), summing to 30 s.", "Its runs, timed or not, include those on the perfect crystal, and any on an element, but not those behind its hull of competing phases."]}}